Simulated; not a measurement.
{"formula": "V2CrRh5", "space_group": "Pbam", "property": "electric field gradients and quadrupole couplings", "method": {"name": "r²SCAN", "program": "dft", "known_error": "In our tests on 74 crystals, none a known magnet or with a U, 83 quadrupole couplings lay typically 10% from the measured ones, but small ones can be far off, and in four salts with nearly degenerate d orbitals Fe's Mössbauer splittings were mostly 1.6 to 3 times too large."}, "notes": ["The gradients are for atoms at rest. Vzz is the tensor's principal value of largest size. A coupling is the size of eQVzz/h, for the isotope's tabulated quadrupole moment Q (Stone, IAEA, INDC(NDS)-0833, 2021). A site's number counts its element's sites in the structure's order.", "The gradients are those of the magnetic state, whose order, uneven filling of the orbitals or slight distortion can give a site a gradient or an asymmetry that the structure's symmetry forbids. Where it makes a site's atoms differ, the largest is given. An NQR line leaves out the hyperfine field of that order, which would split it.", "The remaining notes are on the crystal's structure and ground state.", "r²SCAN puts the magnetic metals Cr, Fe and Co too low in energy beside many of their compounds, so one that has been made can seem unstable, most of all where that element is among its competing phases.", "r²SCAN can give a metal moments that are too large, or that the real one lacks, and can choose the wrong order."], "caution": "Some of these results are doubtful; see the notes after them.", "structure": {"cell": {"a": 5.323, "b": 10.614, "c": 3.818}, "sites": [["V", "4g", 0.2208, 0.3678, 0], ["Cr", "2b", 0, 0, 0.5], ["Rh", "2d", 0, 0.5, 0.5], ["Rh", "4g", 0.233, 0.1203, 0], ["Rh", "4h", 0.023, 0.7524, 0.5]], "relaxed_in": "r²SCAN", "starting_structure": "a calculated one from the Alexandria database"}, "values": {"sites": {"V": {"Vzz_1e21_V_per_m2": -0.77, "asymmetry": 0.09, "Vzz_axis": "at 41° to its shortest bond (to Rh)", "isotope": "51V", "quadrupole_coupling_size_MHz": 0.973, "highest_NQR_line_MHz": 0.208}, "Cr": {"Vzz_1e21_V_per_m2": 1.75, "asymmetry": 0.74, "isotope": "53Cr", "quadrupole_coupling_size_MHz": 6.36, "highest_NQR_line_MHz": 3.46}, "Rh1": {"Vzz_1e21_V_per_m2": 2.73, "asymmetry": 0.76}, "Rh2": {"Vzz_1e21_V_per_m2": -2.02, "asymmetry": 0.8}, "Rh3": {"Vzz_1e21_V_per_m2": -3.01, "asymmetry": 0.74}}}, "ground_state": {"method": "r²SCAN", "program": "dft", "energy_above_hull_meV_per_atom": 23, "magnetic_order": "antiferromagnetic"}, "notes_on_the_results": {"notes": ["Among the atoms of V, Vzz lies along 2 different directions.", "By Löwdin's projections, V's d orbitals hold 3.79 electrons, and dxy + dx²−y² − (dxz + dyz)/2 − dz² is −0.01, with z along the axis of Vzz. These counts move charge from anions to cations, so they compare only between sites with like neighbours, and to about 0.03 electron. A positive imbalance makes Vzz more positive, but uneven p orbitals, which aren't counted, often outweigh it.", "At Cr, Rh1, Rh2 and Rh3, a coarser mesh of k-points may change the gradient by up to a quarter, or by 0.04 × 10²¹ V/m² where it is small."]}, "run_times": {"this_property": ["r²SCAN single point with electric field gradients, 2 runs (32 atoms, spin-polarised): 57 s (240 k-points) and 1.8 min (120 k-points) on 16 vCPUs.", "r²SCAN single point (32 atoms, 210 k-points, spin-polarised): 3.7 min on 16 vCPUs (Intel Xeon).", "Together these used 1.7 vCPU-hours."]}}